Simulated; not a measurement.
{"formula": "ZnSnAs2", "space_group": "I-42d", "property": "sound speeds, the Debye temperature, and rough estimates of the thermal conductivity", "method": {"name": "Christoffel's equation for sound, starting from the crystal as relaxed in rev-vdW-DF2", "program": "VASP 6.6.1", "run_in": "rev-vdW-DF2", "by_quantity": ["Debye temperature, longitudinal speed of sound, transverse speed of sound: rev-vdW-DF2, from the elastic constants"], "in_general": "The elastic constants, from strained cells in the ground state's own method, give the speeds and the Debye temperature. Cahill's model gives the conductivity of a glass, and Slack's formula a rough one for the crystal, with no scattering calculated and the anharmonicity guessed from Poisson's ratio. In our test on 51 measured crystals, with r²SCAN's elastic constants, Slack's was typically off by a factor of 2.6, either way. The ground state's own program gives the stresses. Our own scripts fit the elastic constants to them, and apply the published formulas."}, "structure": {"cell": {"a": 5.899, "c": 11.855}, "sites": [["Zn", "4a", 0, 0, 0], ["Sn", "4b", 0, 0, 0.5], ["As", "8d", 0.2252, 0.25, 0.125]], "relaxed_in": "rev-vdW-DF2", "starting_structure": "a measured one from the Crystallography Open Database"}, "values": {"longitudinal_sound_speed_of_a_polycrystal_in_km/s": 4.23, "shear_sound_speed_of_a_polycrystal_in_km/s": 2.39, "Debye_mean_of_the_sound_speeds_in_km/s": 2.63, "highest_sound_speed_in_any_direction_in_km/s": 4.51, "lowest_sound_speed_in_any_direction_in_km/s": 1.91, "acoustic_impedance_of_a_polycrystal_in_MRayl": 22.8, "Debye_temperature_from_the_elastic_constants_in_K": 265, "least_lattice_thermal_conductivity_at_300_K_by_Cahill's_model_in_W/(m_K)": 0.54, "lattice_thermal_conductivity_at_300_K_by_Slack's_formula_in_W/(m_K)": null}, "notes_on_the_results": {"notes": ["Sound, from the elastic constants by VASP's rev-vdW-DF2: in a polycrystal 4.23 km/s lengthwise and 2.39 in shear, from a bulk modulus of 55.5 GPa, a shear modulus of 30.6 GPa and a density of 5.38 g/cm³. Its acoustic impedance is 22.8 MRayl.", "The three waves' speeds in km/s are 3.90, 2.75 and 2.74 along a; 3.95, 2.74 and 2.74 along c. Over all directions they range from 1.91 to 4.51.", "Debye temperature: 265 K, from a mean speed of 2.63 km/s, which is over the single crystal's directions and weights the slowest waves most.", "Cahill's model gives 0.54 W/(m K) at 300 K for the conductivity that its lattice would have as a glass, which is roughly the least that it could have.", "In rev-vdW-DF2 it is a metal, whose electrons carry and scatter heat, so Slack's estimate is left out."]}, "run_times": {"this_calculation": ["The learned potential PET-OMat, finite-difference Hessian to precondition DFT's relaxation, 4 runs (8 atoms): 7 s each on 4 vCPUs (Intel Xeon), summing to 28 s.", "VASP, rev-vdW-DF2 relaxation in a fixed cell for the elastic constants, 4 runs (8 atoms, 12×12×12 k-mesh, 3 steps): 19 to 51 min each on 16 vCPUs (AMD EPYC), summing to 2.3 h.", "Together these used 37 vCPU-hours."]}}